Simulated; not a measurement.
{"formula": "Ba6Ca2Ru3TaO18", "space_group": "Cm", "property": "refractive index and optical absorption", "method": {"name": "r²SCAN by independent particles, moved to HSE06's gap, without excitons, local fields, phonons or spin–orbit coupling", "program": "dft", "known_error": "We have no test on magnets, and in our tests on 54 other crystals with direct gaps over 1.2 eV, it missed the refractive index measured below the gap by 3% on average."}, "notes": ["In a magnet one shift for all transitions is crude, and those within an ion's own shell, which colour many such crystals, are missing.", "Spin–orbit coupling, which is left out, may change the gap and this spectrum.", "The onsets share the error of HSE06's gap. In our one test on a magnet of a 4d or 5d metal HSE06's gap was about 2 eV wider than the measured one, and in 44 magnetic insulators of 3d metals it missed by 0.7 eV on average.", "The remaining notes are on the crystal's structure and ground state.", "The magnetic orders were compared without spin–orbit coupling, which is strong on Ru, and can change which is lowest.", "r²SCAN can choose the wrong magnetic order, or give one to a crystal that really has none."], "caution": "The crystal's structure or ground state is in some doubt; see the notes after the results.", "values": {"refractive_index_at_long_wavelengths": 2.15, "electronic_permittivity": 4.63, "refractive_index_at_589_nm": 2.26, "refractive_index_at_589_nm_by_polarisation": {"along b": 2.23, "at 6° from a": 2.24, "nearly perpendicular to the ab plane": 2.32}, "birefringence_at_long_wavelengths": 0.058, "birefringence_at_589_nm": 0.097, "abbe_number": null, "onset_of_direct_absorption_at_1_per_μm_eV": 2.79, "onset_above_band_gap_eV": 0.2, "onset_of_direct_absorption_at_10_per_μm_eV": 3.04, "direct_absorption_at_589_nm_per_μm": 0, "efficiency_of_an_ideal_solar_cell_0.5_μm_thick_by_direct_absorption_percent": 6.7}, "structure": {"cell": {"a": 10.288, "b": 5.931, "c": 14.692, "beta": 91.18}, "sites": [["Ba", "2a", 0, 0, 0], ["Ba", "2a", 0.0059, 0, 0.6961], ["Ba", "2a", 0.3299, 0, 0.5013], ["Ba", "2a", 0.3372, 0, 0.1903], ["Ba", "2a", 0.6626, 0, 0.3378], ["Ba", "2a", 0.6723, 0, 0.8434], ["Ca", "2a", 0.6689, 0, 0.0904], ["Ca", "2a", 0.6687, 0, 0.5929], ["Ru", "2a", 0.0071, 0, 0.2463], ["Ru", "2a", 0.3301, 0, 0.9331], ["Ru", "2a", 0.3441, 0, 0.7501], ["Ta", "2a", 0.9926, 0, 0.4369], ["O", "2a", 0.1484, 0, 0.3483], ["O", "2a", 0.1878, 0, 0.8324], ["O", "2a", 0.4775, 0, 0.0105], ["O", "2a", 0.5065, 0, 0.6928], ["O", "2a", 0.8231, 0, 0.486], ["O", "2a", 0.861, 0, 0.1671], ["O", "4b", 0.0615, 0.2399, 0.5073], ["O", "4b", 0.0932, 0.2325, 0.1833], ["O", "4b", 0.2448, 0.2333, 0.9951], ["O", "4b", 0.2745, 0.2317, 0.6755], ["O", "4b", 0.4115, 0.2257, 0.8453], ["O", "4b", 0.4261, 0.2756, 0.3328]], "relaxed_in": "r²SCAN", "starting_structure": "a calculated one from the Materials Project"}, "ground_state": {"method": "r²SCAN", "program": "dft", "energy_above_hull_meV_per_atom": 10, "magnetic_order": "antiferromagnetic"}, "notes_on_the_results": {"notes": ["Every transition is moved up by 1.30 eV, which makes the least direct gap 2.72 eV, as in HSE06. The band gap in HSE06 is 2.59 eV, and without phonons nothing is absorbed between the two.", "The transition across r²SCAN's least direct gap is forbidden or nearly so: its Kane energy 2|p|²/m is under 0.01 eV. No transition at that point up to 3.0 eV higher has a mean Kane energy of 1 eV.", "Some polarisation reaches 1 per μm at 2.73 eV, and at 2.92 eV all of them do, a spread of 0.20 eV.", "Up to 10 eV, the mean ε₂, smoothed, has peaks of 2.9 at 3.2 eV, 3.9 at 4.5 eV, 4.9 at 7.5 eV and 6.3 at 8.8 eV.", "The mean index rises by 0.1311 from 656 to 486 nm, for an Abbe number of 9.7, which doesn't count, since the crystal absorbs at or near those wavelengths.", "Sunlight (AM1.5G) offers 5.1 mA/cm² above the band gap of 2.59 eV, of which a film 500 nm thick on a mirror, with no reflection at its front, absorbs 3.2. With only the radiative loss of a perfect absorber with that gap, a film's efficiency would be 6.7%.", "The remaining notes are on the crystal's structure and ground state.", "The crystal's relaxation began in space group P3m1 with 30 atoms in the primitive cell, and didn't keep that symmetry.", "Without a U, the gap in r²SCAN of a compound with moments on an open d shell can be several times too narrow."]}, "run_times": {"this_property": ["HSE06 single point with band energies (60 atoms, 6 k-points, bands at 4 k-points, spin-polarised): 21 min on 32 vCPUs (AMD EPYC).", "r²SCAN single point with independent-particle optics, 2 runs (60 atoms, 60 k-points, spin-polarised): 8.1 min (1 k-point for the optics, 197 empty bands) and 2.6 h (307 empty bands) on 16 vCPUs (AMD EPYC).", "Together these used 55 vCPU-hours."]}}